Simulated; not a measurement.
{"what": "The passage of one Cl atom through monolayer 1H-MoS₂ with no defect.", "series": ["Non-metal atoms through monolayer 1H-MoS₂ with no defect (the atom changes)", "Cl atoms through openings in monolayer 1H-MoS₂ (the opening changes)", "Cl atoms through sheets with no defect (the sheet changes)"], "method": "Plane-wave PAW DFT in VASP 6.6.1, with Gaussian smearing of 0.01 eV, and a correction of the energy for the cell's dipole. Structures, and every value that names no other method, are from r²SCAN+rVV10 on Γ alone, at its own lattice constant. Structures, paths and vibrations are on quicker settings (450 eV, coarser grids and softer datasets), and the values under energies are single points at 500 eV. At each minimum and top the next lower total moment was tried too. So was the next higher, if the free guest and the empty sheet have that much, if moments were opposed, or if the gap for turning a spin was under 1.2 eV. Where a low-lying state had two or more unpaired electrons on separate atoms, one start with those opposed was tried as well. The values of HSE06+D3(BJ), rev-vdW-DF2, RPBE+D3(0) are single points at those structures, from r²SCAN+rVV10's lowest spin state and any of another total within 0.4 eV, and not their own minima or saddles. D3 is added by the library dftd3, with no three-body term. Each value under energies includes the change that r²SCAN+rVV10 gave on a shifted 2×2 k-mesh. The periodic cell is neutral, with one guest, and the sheet free-standing, with no substrate or field. Spin is collinear, with no spin–orbit coupling. Energies are static, with no zero-point or thermal terms, except where they say so.", "search": "The learned potential PET-MAD-S 1.6 proposed the structures: it dropped the atom on up to ten spots of each face (or of one, where they're alike) and put it at 16 random places in the sheet, all within 2.4 Å of the cell's middle, and relaxed 11 ways through, of which 2 had their minima relaxed in DFT. The minima and tops given here were then relaxed in r²SCAN+rVV10, with every atom free and the cell fixed, by our own optimiser. A hop's images were roughly relaxed across it, each with a spring to its proposed place, and its saddle was then converged with no spring. A saddle's order was tested only in the guest's own vibrations. The atom was also dropped on any of the usual sites that those lacked in r²SCAN+rVV10 itself, and straight over the potential's best landing if that lay within the sheet and no other drop had reached it. The path is the lowest over all those hops, which may be joined through copies by symmetry. Hops that looked far lower than the highest weren't climbed. No path was tried on which the atom stays behind in place of one of the sheet's, or carries one away, so a lower route may exist.", "lab_check": "This kind missed its only measured barrier: r²SCAN+rVV10 gives 4.2 eV for H through flat graphene, four times the 1.0 eV that one lab infers for it (Sun et al., arXiv:1912.09220), perhaps of another process. H's binding to graphene is within 3% of a value inferred from its lifetime on graphite, and Si's bond in graphene's vacancy within 4% of its imaged length. Six of seven observed sites or moments are right. The exception is H on h-BN, which is seen on B in a thin film, and here rests unbonded. Nothing is checked for the chalcogenides, or for a barrier at a defect.", "known_errors": "The search can miss a lower path or minimum. Two random cases that were searched again, harder and from another seed, gave the same within 1 meV, which is too few to say how often. The cell's size is still untested for atoms. The other functionals are at the main one's lattice constant, so part of their spread is strain. In graphene and h-BN, RPBE gains about 0.8 eV for each Å by which the sheet's bonds lengthen in all, which can be most of a low barrier, and rev-vdW-DF2 a third of that. ", "definitions": "A minimum counts if the guest has pulled none of the sheet's atoms from its place, or else only where no other was found. A landing is the lowest such one that an atom dropped from that side relaxed into, which can lie within the sheet, or any lower one on the paths at over 2.1 Å from the middle on that side, if the way from there has the same top. A barrier is the path's top over that landing, so it leaves out the energy to get away again afterwards. The binding energy is the free atom's and the empty sheet's, less that of the deepest minimum that counts, which needn't lie on the path. A height is over the sheet's middle plane, as that lies about the atom.", "empty_sheet": {"cell": "Mo27S54", "lattice_constant_A": 3.176, "faces_are_alike": true, "widest_straight_channel_radius_to_the_nuclei_A": 1.83, "cell_moment_muB": 0, "gap_between_the_cells_levels_at_Γ_eV": {"r²SCAN+rVV10": 1.78, "HSE06+D3(BJ)": 2.17}}, "free_atom_moment_muB": {"r²SCAN+rVV10": 1.0, "HSE06+D3(BJ)": 1.0, "rev-vdW-DF2": 1.0, "RPBE+D3(0)": 1.0}, "outcome": "In r²SCAN+rVV10 the top lies 7.1 eV over the free atom, so a landed atom leaves the sheet more easily than it passes, unless leaving has as high a barrier, which wasn't calculated.", "energies": {"barrier_from_above_eV": {"r²SCAN+rVV10": 7.9, "HSE06+D3(BJ)": 7.58, "rev-vdW-DF2": 7.58, "RPBE+D3(0)": 8.05}, "binding_energy_eV": {"r²SCAN+rVV10": 0.83, "HSE06+D3(BJ)": 0.8, "rev-vdW-DF2": 0.99, "RPBE+D3(0)": 0.86}, "top_over_the_free_atom_eV": {"r²SCAN+rVV10": 7.08, "HSE06+D3(BJ)": 6.79, "rev-vdW-DF2": 6.59, "RPBE+D3(0)": 7.2}, "deepest_minimum_over_half_a_molecule_of_Cl₂_eV": {"r²SCAN+rVV10": 0.46, "HSE06+D3(BJ)": 0.52, "rev-vdW-DF2": 0.43, "RPBE+D3(0)": 0.44}, "top_over_half_a_molecule_of_Cl₂_eV": {"r²SCAN+rVV10": 8.37, "HSE06+D3(BJ)": 8.1, "rev-vdW-DF2": 8.01, "RPBE+D3(0)": 8.5}}, "agreement": {"barrier_from_above": "The 4 functionals span 0.47 eV (6% of r²SCAN+rVV10's value), and agree on the sign.", "binding_energy": "The 4 functionals span 0.19 eV (23% of r²SCAN+rVV10's value), and agree on the sign.", "top_over_the_free_atom": "The 4 functionals span 0.61 eV (9% of r²SCAN+rVV10's value), and agree on the sign."}, "the_guest's_vibrations_per_cm": {"about": "Harmonic, and negative where imaginary. The sheet is held still, so the top's lowest, which is taken as the one along the path, can be real. Those under about 100, or 200 for H, are within the noise.", "at_the_landing_from_above": [36, 54, 165], "at_the_top": [193, 235, 366]}, "what_zero_point_energy_would_add_to_the_barrier_eV": 0.02, "rates": {"about": "Passages a second of an atom at the upper landing, by harmonic transition-state theory with no tunnelling: the prefactor times exp(−barrier/kT). The prefactor has only the guest's own vibrations and zero-point energy, with the sheet held still and soft or imaginary modes taken as at least 50 cm⁻¹, so it's rough, by a factor of ten or more. It leaves out getting away on the far side, and the atom's leaving, pairing or etching the sheet by easier ways.", "at_25_C": {"log10_of_the_prefactor_per_s": 11.1, "log10_of_the_rate_per_s": {"r²SCAN+rVV10": -122.4, "HSE06+D3(BJ)": -117.0, "rev-vdW-DF2": -117.0, "RPBE+D3(0)": -124.9}, "spread_in_decades": 7.9}, "at_400_C": {"log10_of_the_prefactor_per_s": 11.2, "log10_of_the_rate_per_s": {"r²SCAN+rVV10": -48.0, "HSE06+D3(BJ)": -45.6, "rev-vdW-DF2": -45.6, "RPBE+D3(0)": -49.1}, "spread_in_decades": 3.5}}, "landing_from_above": {"height_A": 3.91, "nearest_neighbours_A": {"S": [2.43]}, "moment_in_the_guest's_paw_sphere_muB": 0.4, "guest_bader_charge_e": -0.32, "largest_move_of_a_sheet_atom_A": 0.05, "cell_moment_muB": {"r²SCAN+rVV10": 1.0, "HSE06+D3(BJ)": 1.0, "rev-vdW-DF2": 1.0, "RPBE+D3(0)": 1.0}, "gap_between_the_cells_levels_at_Γ_eV": {"r²SCAN+rVV10": 0.82, "HSE06+D3(BJ)": 1.42}}, "top_of_the_path": {"height_A": 0.76, "nearest_neighbours_A": {"Mo": [2.39, 2.55, 2.56]}, "moment_in_the_guest's_paw_sphere_muB": 0.03, "guest_bader_charge_e": -0.54, "largest_move_of_a_sheet_atom_A": 1.42, "sheet_bonds_opened": ["Mo–S from 2.41 to 4.85 Å", "Mo–S from 2.41 to 4.06 Å"], "sheet_bonds_made": ["Mo–S from 3.98 to 2.56 Å", "Mo–S from 3.98 to 2.66 Å", "S–S from 3.18 to 2.25 Å"], "cell_moment_muB": {"r²SCAN+rVV10": 1.0, "HSE06+D3(BJ)": 1.0, "rev-vdW-DF2": 1.0, "RPBE+D3(0)": 1.0}, "largest_opposed_moments_in_the_atoms'_spheres_muB": {"r²SCAN+rVV10": [0.48, -0.38], "HSE06+D3(BJ)": [0.65, -0.57]}, "gap_between_the_cells_levels_at_Γ_eV": {"r²SCAN+rVV10": 0.3, "HSE06+D3(BJ)": 0.8}, "energy_of_deforming_the_sheet_alone_eV": 9.25}, "path": {"about": "From above to below, in r²SCAN+rVV10 on the quicker settings and the coarser mesh. Energies count from the landing from above, and the images' include the smearing's entropy. Images are only roughly relaxed, on springs, and can lie a few per cent over a saddle. Of two humps in a hop that mirror each other only one was climbed.", "steps": [{"minimum_eV": 0.0, "height_A": 3.91, "nearest_neighbours_A": {"S": [2.43]}}, {"hop": "a copy of another by symmetry", "top_eV": 7.8, "images_height_A": [3.91, 3.85, 3.84, 3.91, 3.85, 3.84, 3.83, 3.56, 3.27, 3.08, 2.74, 2.63, 2.34, 2.15, 2.09, 1.92, 1.63, 1.38, 1.28, 1.23, 0.98, 0.76, 0.78, 0.41, 0.05, -0.29, -0.35, 0.01], "images_eV": [0.0, 0.02, 0.12, 0.21, 0.11, 0.03, 0.03, 0.31, 1.33, 2.11, 2.9, 3.27, 3.51, 3.69, 3.21, 2.38, 1.81, 3.0, 5.04, 6.23, 7.09, 7.8, 7.59, 7.53, 7.5, 7.52, 7.53, 7.5], "images_cell_moment_muB": [1.0, 1.0, 1.0, 1.0, 1.0, 1.0, 1.0, 1.0, 1.0, 1.0, 1.0, 1.0, 1.0, 1.0, 1.0, 1.0, 1.0, 1.0, 1.0, 1.0, 1.0, 1.0, 1.0, 1.0, 1.0, 1.0, 1.0, 1.0], "its_dips_relaxed": [{"minimum_eV": 1.47, "height_A": 1.74, "nearest_neighbours_A": {"Mo": [2.5, 2.5, 2.71]}}, {"minimum_eV": 0.0, "height_A": 3.91, "nearest_neighbours_A": {"S": [2.42]}}]}, {"minimum_eV": 7.5, "height_A": -0.01, "nearest_neighbours_A": {"Mo": [2.26, 2.49, 2.49]}}, {"hop": "climbed", "top_eV": 7.8, "images_height_A": [-0.01, 0.35, 0.29, -0.05, -0.41, -0.78, -0.76, -0.98, -1.23, -1.28, -1.38, -1.63, -1.92, -2.09, -2.15, -2.34, -2.63, -2.74, -3.08, -3.27, -3.56, -3.83, -3.84, -3.85, -3.91, -3.84, -3.85, -3.91], "images_eV": [7.5, 7.53, 7.52, 7.5, 7.53, 7.59, 7.8, 7.09, 6.23, 5.04, 3.0, 1.81, 2.38, 3.21, 3.69, 3.51, 3.27, 2.9, 2.11, 1.33, 0.31, 0.03, 0.03, 0.11, 0.21, 0.12, 0.02, 0.0], "images_cell_moment_muB": [1.0, 1.0, 1.0, 1.0, 1.0, 1.0, 1.0, 1.0, 1.0, 1.0, 1.0, 1.0, 1.0, 1.0, 1.0, 1.0, 1.0, 1.0, 1.0, 1.0, 1.0, 1.0, 1.0, 1.0, 1.0, 1.0, 1.0, 1.0], "its_dips_relaxed": [{"minimum_eV": 1.47, "height_A": -1.74, "nearest_neighbours_A": {"Mo": [2.5, 2.5, 2.71]}}, {"minimum_eV": 0.0, "height_A": -3.91, "nearest_neighbours_A": {"S": [2.42]}}]}, {"minimum_eV": 0.0, "height_A": -3.91, "nearest_neighbours_A": {"S": [2.43]}}], "higher_paths_tops_eV": [7.99]}, "structures": {"about": "Cartesian positions in Å, from r²SCAN+rVV10, of the guest and then of 24 of the sheet's atoms about its way.", "cell": [[14.29, 8.25, 0.0], [-14.29, 8.25, 0.0], [0.0, 0.0, 17.0]], "empty": ["Mo 3.17 1.83 0.00", "S -3.18 3.67 1.56", "S -3.18 3.67 -1.56", "Mo 0.00 1.83 0.00", "S 1.59 0.92 1.56", "S 1.59 0.92 -1.56", "Mo -1.59 4.58 0.00", "S 0.00 3.67 1.56", "S 0.00 3.67 -1.56", "Mo 1.59 4.58 0.00", "Mo 0.00 -3.67 0.00", "Mo -1.59 -0.92 0.00", "S 0.00 -1.83 1.56", "S 0.00 -1.83 -1.56", "Mo 1.59 -0.92 0.00", "S 3.18 -1.83 1.56", "S 3.18 -1.83 -1.56", "S -3.18 -1.83 1.56", "S -3.18 -1.83 -1.56", "S -4.76 0.92 1.56", "S -4.76 0.92 -1.56", "Mo -3.18 1.83 0.00", "S -1.59 0.92 1.56", "S -1.59 0.92 -1.56"], "landing_from_above": ["Cl -1.21 0.71 3.90", "Mo 3.18 1.83 0.00", "S -3.18 3.67 1.56", "S -3.18 3.67 -1.56", "Mo 0.01 1.84 0.00", "S 1.59 0.92 1.56", "S 1.59 0.92 -1.56", "Mo -1.59 4.58 0.00", "S 0.00 3.67 1.56", "S 0.00 3.67 -1.56", "Mo 1.59 4.59 0.00", "Mo 0.00 -3.67 0.00", "Mo -1.59 -0.93 0.00", "S 0.00 -1.84 1.56", "S 0.00 -1.84 -1.56", "Mo 1.59 -0.92 0.00", "S 3.17 -1.83 1.56", "S 3.18 -1.83 -1.56", "S -3.18 -1.84 1.56", "S -3.18 -1.84 -1.56", "S -4.77 0.92 1.56", "S -4.77 0.92 -1.56", "Mo -3.18 1.84 0.00", "S -1.58 0.91 1.52", "S -1.59 0.92 -1.56"], "top_of_the_path": ["Cl -0.83 1.37 0.83", "Mo 3.48 1.59 0.01", "S -3.12 3.66 1.57", "S -3.07 3.59 -1.45", "Mo 1.16 2.51 0.14", "S 1.92 0.78 1.68", "S 1.69 0.82 -1.48", "Mo -1.58 4.76 0.06", "S 0.06 4.05 1.68", "S -0.02 3.82 -1.49", "Mo 1.55 4.97 0.01", "Mo -0.03 -3.61 0.02", "Mo -1.74 -0.91 0.07", "S -0.04 -1.77 1.60", "S -0.06 -1.73 -1.46", "Mo 1.69 -1.00 0.06", "S 3.29 -1.90 1.58", "S 3.23 -1.87 -1.56", "S -3.32 -1.99 1.54", "S -3.24 -1.88 -1.54", "S -4.94 0.73 1.62", "S -4.82 0.86 -1.51", "Mo -3.25 1.68 0.10", "S -2.79 0.64 2.27", "S -1.97 0.70 -1.71"]}, "run_times": ["r²SCAN+rVV10 relaxations of the perfect sheet's unit in VASP, at eight lattice constants (3 atoms): 1,317 s on 8 vCPUs (AMD EPYC).", "r²SCAN+rVV10 relaxation in VASP, with any trials of other spin states, 15 runs (81 to 82 atoms): 344 to 13,895 s each on 32 vCPUs (AMD EPYC, Intel Xeon).", "a search for resting places and paths, by the learned potential PET-MAD-S 1.6 (82 atoms): 1,043 s on 8 vCPUs (AMD EPYC).", "r²SCAN+rVV10 relaxation of one image across its path, in VASP, 83 runs (82 atoms): 1,124 to 14,482 s each on 16 vCPUs (AMD EPYC, Intel Xeon).", "r²SCAN+rVV10 search for a saddle in VASP, with the guest's vibrations and any trials of other spin states there, 3 runs (82 atoms): 4,738 to 9,765 s each on 32 vCPUs (AMD EPYC, Intel Xeon).", "r²SCAN+rVV10 search for a saddle in VASP, which didn't settle, 3 runs (82 atoms): 2,478 to 15,825 s each on 32 vCPUs (AMD EPYC).", "single points in VASP, with any trials of other spin states, by r²SCAN+rVV10, rev-vdW-DF2, RPBE+D3(0), 3 runs (81 to 82 atoms): 3,382 to 12,781 s each on 16 vCPUs (AMD EPYC).", "single points in VASP, with any trials of other spin states, by r²SCAN+rVV10, HSE06+D3(BJ), 3 runs (81 to 82 atoms): 1,816 to 13,592 s each on 32 vCPUs (AMD EPYC, Intel Xeon).", "single points in VASP, with any trials of other spin states, by r²SCAN+rVV10 (81 atoms): 5,036 s on 16 vCPUs (AMD EPYC).", "the guest's vibrations by finite differences, in r²SCAN+rVV10, in VASP (82 atoms): 3,819 s on 16 vCPUs (AMD EPYC).", "single points in VASP, with any trials of other spin states, by r²SCAN+rVV10, rev-vdW-DF2, RPBE+D3(0), 2 runs (1 to 2 atoms): 287 to 704 s each on 8 vCPUs (AMD EPYC, Intel Xeon).", "single points in VASP, with any trials of other spin states, by r²SCAN+rVV10, HSE06+D3(BJ), 2 runs (1 to 2 atoms): 197 to 564 s each on 8 vCPUs (AMD EPYC).", "single points in VASP, with any trials of other spin states, by r²SCAN+rVV10 (1 atoms): 139 s on 8 vCPUs (AMD EPYC).", "r²SCAN+rVV10 relaxation in VASP, with any trials of other spin states (2 atoms): 203 s on 8 vCPUs (Intel Xeon)."]}